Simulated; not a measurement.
{"formula": "NaBr", "space_group": "Fm-3m", "property": "the gap and the moments in a hybrid functional", "method": {"name": "a hybrid functional, starting from the crystal as relaxed in r²SCAN+rVV10", "program": "dft", "settings": {"hybrid": "r2SCAN0"}, "run_in": "r²SCAN0", "as_run": ["The DFT code calculated the crystal as relaxed in r²SCAN+rVV10, with no atom moved, in r²SCAN0, which has 25% exact exchange at every range, with the rest of exchange and correlation from r²SCAN."], "in_general": "Bands and any moments are made self-consistent in the hybrid from the ground state's magnetic order, with atoms held and without spin–orbit coupling. The less a crystal screens, the more exact exchange it needs. In our tests against 125 nonmagnetic solids' measured gaps, HSE06 was mostly nearer where PBE0 gave under 5 eV, which averaged 0.5 too wide. PBE0 was nearer above. Beyond 6.5 eV both fell short. The DFT code gives the levels and the moments, and our own scripts find the band edges among them."}, "notes": ["The DFT code calculated the crystal as relaxed in r²SCAN+rVV10, with no atom moved, in r²SCAN0, which has 25% exact exchange at every range, with the rest of exchange and correlation from r²SCAN."], "structure": {"cell": {"a": 5.897}, "sites": [["Na", "4a", 0, 0, 0], ["Br", "4b", 0.5, 0.5, 0.5]], "relaxed_in": "r²SCAN+rVV10", "starting_structure": "a measured one from the Crystallography Open Database"}, "values": {"band_gap_by_r²SCAN0_in_eV": 6.65}, "notes_on_the_results": {"notes": ["Band gap (r²SCAN0): 6.65 eV, direct, at Γ. r²SCAN+rVV10's own gap is 4.99 eV, and direct."]}, "run_times": {"this_calculation": ["r²SCAN0 single point with band energies (2 atoms, 5×5×5 k-mesh, bands at 1 k-point): 8 s on 16 vCPUs (Intel Xeon)."]}}